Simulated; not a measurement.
{"formula": "MgZrPdAu", "space_group": "F-43m", "property": "optical response and colour of a metal", "method": {"name": "r²SCAN", "program": "dft", "known_error": "In our tests on 21 metals, its reflectance near 633 nm missed the measured one by 4 percentage points in the median, but by 19 to 28 in copper, TiN and AuAl₂, and in an earlier test by 38 in VN."}, "notes": ["The spectrum is that of independent particles, without local fields or spin–orbit coupling. The free electrons' damping isn't calculated, but taken as 0.1 eV. The transitions between bands are smeared by 0.1 eV, and their lifetimes, which would smooth peaks and dips, are left out.", "A reflectance is a flat surface's at normal incidence, and the colour is that of its mirror reflection in daylight. They and ε are means over polarisations. The film is free-standing and has that mean ε, and the sunlight is AM1.5G. The sphere is far smaller than the wavelength, and a value for a range is a mean over photon energy.", "r²SCAN puts the filled d bands of Au too high, so any transitions from them begin too low, in a true metal by some tenths of an eV.", "The lowest plasmon is taken as the first energy at which ε₁ rises through zero with an ε₂ under 2, or under 5 if that zero is sharp. The strongest peak of energy loss can lie far higher. Over 8 eV ε₁ often grazes zero, so the plasmon can be many eV wide, and another zero could have counted. Its energy hasn't been tested against measurement."], "structure": {"cell": {"a": 6.606}, "sites": [["Mg", "4a", 0, 0, 0], ["Zr", "4b", 0.5, 0.5, 0.5], ["Pd", "4c", 0.25, 0.25, 0.25], ["Au", "4d", 0.75, 0.75, 0.75]], "relaxed_in": "r²SCAN", "starting_structure": "a calculated one from the Open Quantum Materials Database"}, "values": {"unscreened_plasma_energy_of_free_electrons_eV": 5.4, "lowest_plasmon_eV": 11.92, "interband_onset_eV": null, "reflectance_percent": {"450 nm": 39, "550 nm": 43, "633 nm": 48, "650 nm": 50}, "permittivity_at_633_nm": {"ε1": -2.5, "ε2": 9.5}, "interband_ε2": {"0.5 eV": 88, "0.75 eV": 32, "1 eV": 16, "1.25 eV": 12, "1.5 eV": 8.5, "2 eV": 9.1, "3 eV": 8.2, "5 eV": 9.2}, "plasmonic_quality_−ε1/ε2_at_633_nm": 0.26, "colour_CIELAB": {"L*": 72, "a*": 1, "b*": 5, "C*": 5}, "sunlight_absorbed_by_an_opaque_piece_percent": 39, "daylight_through_a_10_nm_film_percent": 41, "absorption_of_a_small_sphere_in_water_um2_per_um3": {"400 to 700 nm": 24, "700 to 1350 nm": 8.0}, "mean_interband_ε2_from_800_to_2500_nm": 25}, "ground_state": {"method": "r²SCAN", "program": "dft", "energy_above_hull_meV_per_atom": 8, "magnetic_order": "none"}, "notes_on_the_results": {"notes": ["The mean ε₁ first rises through zero at 2.49 eV, but with an ε₂ of 9.8 that is too damped to count as a plasmon. The lowest zero that is sharp, or has little loss, is the plasmon at 11.92 eV.", "Up to 8 eV, the mean ε₂ of the transitions between bands has a local peak of 7.7 at 6.7 eV. It is already over 1 at 0.3 eV, the lowest energy that is looked at, so no onset is given. A clear window, in which it stays under 1 just above the plasmon, is looked for only where the plasmon lies under 5 eV.", "The absorption of a small sphere of it in water has no strong, clear peak between 0.5 and 5 eV, but rises to 49 μm² per μm³ by 5 eV. The sphere's plasmon needs ε₁ near −3.5 and a small ε₂."]}, "run_times": {"this_property": ["r²SCAN single point with independent-particle optics (4 atoms, 9×9×9 k-mesh, 63 bands, k·p interpolation between the k-points): 23 s on 4 vCPUs (AMD EPYC)."]}}